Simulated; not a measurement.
{"formula": "KIn2NpI6", "space_group": "R3", "property": "relaxed structure and formation energy", "method": {"name": "r²SCAN+U (U = 1 eV on Np)", "program": "dft", "known_error": "On 18 oxides and halides of Np and Pu in our tests, each left out of the fit of its elements' energies, it missed measured formation enthalpies by 0.04 eV per atom on average, but, partly against estimated enthalpies, it put some halides 0.05 to 0.27 too low."}, "notes": ["A learned potential took the relaxation's first steps, and DFT finished it. No distortion of lower symmetry was looked for, except any that an order of spins or orbitals brings, so the crystal may be unstable against one.", "The values with spin–orbit coupling rest on a further run, with no atom moved and the spins started along c. All the others leave it out.", "The hull is built from a list of measured and predicted phases of these elements, in the same method. Most of those were relaxed by a learned potential and then loosely by DFT, which in a few left the potential's cell as it was.", "The energies of the metals with a U, and of O₂, F₂ and Cl₂, each have a shift that is fitted to measured formation enthalpies.", "In our tests on halides, partly against estimated enthalpies, the method favoured trivalent Np too much, by up to 0.25 eV per atom, which bears on the energy above the hull.", "A label such as In1 counts that element's sites, in the structure's order.", "The formation energy is relative to bcc K, tetragonal In, Np's fitted energy and solid I₂.", "Our list of phases has no other structure of this formula, so none was compared.", "The moments on neptunium are the spins alone, without the orbital moment, which opposes the spin and is usually as large or larger. The real moments on neptunium, and their order, may be quite different, or they may vanish.", "Neptunium has no stable isotope, so this crystal is radioactive.", "The formation energy isn't corrected for spin–orbit coupling.", "In our tests on NpO₂ and PuO₂, the gap in r²SCAN+U was 0.9 to 1.4 eV too narrow (against the measured gaps in McCleskey et al., J. Appl. Phys. 113, 013515, 2013).", "r²SCAN+U can choose the wrong magnetic order, or give one to a crystal that really has none."], "caution": "Some of these results are doubtful; see the notes after them.", "values": {"formation_energy_eV_per_atom": -1.117, "energy_above_hull_meV_per_atom": 34, "band_gap_eV": 2.26, "gap_is_direct": false, "least_direct_gap_eV": 2.28, "density_g_per_cm3": 4.36, "volume_Å3_per_atom": 48.25, "magnetic_order": "ferromagnetic", "kind_of_order_is_decided_in_this_method": false, "net_moment_μB_per_formula_unit": 4.0, "band_gap_with_spin_orbit_eV": 2.36, "dimensions_of_bonding": 3, "is_polar": true, "nearest_neighbours_Å": {"Np–I": 3.12, "In–I": 3.43, "K–I": 3.47}, "neighbours": {"K": "6 I (3 at 3.47 and 3 at 3.57 Å) [KI₆ octahedron, angles 84 to 103°]", "In1": "6 I (3 at 3.48 and 3 at 3.50 Å) [InI₆ octahedron, angles 77 to 102°]", "In2": "6 I (3 at 3.43 and 3 at 3.58 Å) [InI₆ octahedron, angles 76 to 107°]", "Np": "6 I (3 at 3.12 and 3 at 3.16 Å) [NpI₆ octahedron, angles 84 to 96°]", "I1": "1 Np at 3.16 Å, 2 In at 3.43 and 3.48 Å and 1 K at 3.47 Å", "I2": "1 Np at 3.12 Å, 2 In at 3.50 and 3.58 Å and 1 K at 3.57 Å"}, "lowest_mixture_of_other_formulas": [{"formula": "K2NpI5", "space_group": "Pnma", "share_of_atoms": 0.4, "formation_energy_eV_per_atom": -1.601, "structure_is_by_analogy": true}, {"formula": "In2NpI5", "space_group": "Pnma", "share_of_atoms": 0.4, "formation_energy_eV_per_atom": -1.003, "structure_is_from": "Alexandria"}, {"formula": "InI", "space_group": "Cmcm", "share_of_atoms": 0.2, "formation_energy_eV_per_atom": -0.543, "structure_is_from": "the Materials Project"}], "energy_above_that_mixture_meV_per_atom": 34}, "structure": {"cell": {"a": 8.652, "c": 22.328}, "sites": [["K", "3a", 0, 0, 0], ["In", "3a", 0, 0, 0.1978], ["In", "3a", 0, 0, 0.7085], ["Np", "3a", 0, 0, 0.5106], ["I", "9b", 0.0522, 0.6694, 0.2672], ["I", "9b", 0.0565, 0.3435, 0.1012]], "relaxed_in": "r²SCAN+U (U = 1 eV on Np)", "before_relaxation": {"source": "a calculated one from the Alexandria database", "space_group": "R3", "cell": {"a": 8.626, "c": 22.808}, "sites": [["K", "3a", 0, 0, 0], ["In", "3a", 0, 0, 0.1946], ["In", "3a", 0, 0, 0.7041], ["Np", "3a", 0, 0, 0.5096], ["I", "9b", 0.0522, 0.6699, 0.2633], ["I", "9b", 0.0532, 0.3481, 0.1014]]}}, "notes_on_the_results": {"notes": ["Through its 6 I, In1 shares edges with 3 Np, and corners with 6 In (In–I–In 118 to 135°). Through its 6 I, In2 shares a face with 1 Np, and corners with 6 In (In–I–In 118 to 135°) and 3 Np. Through its 6 I, Np shares a face with 1 In, edges with 3 In, and corners with 3 In. That count leaves out K.", "The magnetic order is undecided, since the lowest states are too close to rank with confidence. The spins lie 8.7 Å or more apart and hardly couple, so they would be paramagnetic at all but the lowest temperatures.", "The gap depends on the order: in r²SCAN+U and on the same k-points, another state, with opposed spins and no net moment, has a gap that is 0.05 eV wider.", "Occupations of the f shells' natural orbitals, out of 1 for each spin, with U = 1 eV on Np: Np, majority 1.00 × 4, 0.04 × 2, 0.01 and minority 0.03 × 3, 0.01 × 3, 0.00. These 5f orbitals are found without spin–orbit coupling, which would mix them, so the real states are combinations of them.", "The electrons with a U may settle in several states, and this is the lowest that a search found in this cell.", "The band gap is indirect, from Γ to the zone-boundary point k = (0.5, 0, 0.5). Both edges of the gap belong to the majority spin. The least direct gap within one spin lies at Γ. Here k is in the reciprocal axes of the conventional cell."]}, "run_times": {"relaxation_and_ground_state": ["The learned potential PET-OMat, first guess at the structure, which DFT may not use (10 atoms): 12 s on 4 vCPUs (Intel Xeon).", "r²SCAN+U single point, 7 runs (spin-polarised): from 49 s (10 atoms, 25 k-points, light settings) to 3.1 min (10 atoms, 25 k-points) on 4 vCPUs (Intel Xeon), summing to 11 min.", "r²SCAN+U single point, 2 runs (20 atoms, 16 k-points, spin-polarised, light settings): 88 s to 2.0 min each on 16 vCPUs (Intel Xeon).", "r²SCAN+U search for the lowest filling of the orbitals, 2 runs (10 atoms, 9 k-points, spin-polarised, light settings): 89 s to 1.7 min each on 4 vCPUs (Intel Xeon).", "r²SCAN+U relaxation, 4 runs (spin-polarised): from 3.2 min (10 atoms, 108 k-points, 2 steps) to 3.6 min (20 atoms, 54 k-points, 2 steps) on 16 vCPUs, summing to 14 min.", "r²SCAN+U single point with band energies, 2 runs (10 atoms, 108 k-points, spin-polarised): 42 s (bands at 44 k-points) and 2.0 min (bands at 29 k-points) on 16 vCPUs.", "r²SCAN+U single point with band energies (10 atoms, 16 k-points, bands at 13 k-points, spin-polarised): 3.6 min on 4 vCPUs (Intel Xeon).", "r²SCAN+U+SOC single point with band energies, 2 runs (10 atoms, 16 k-points): 57 s (bands at 13 k-points) and 6.0 min (with a search for the band edges over many further k-points) on 16 vCPUs (AMD EPYC).", "Together these used 8.3 vCPU-hours."]}}